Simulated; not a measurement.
{"material": "Pt₃Si on GaN(10-10)", "family": "contacts to nitride semiconductors", "design": {"semiconductor": "GaN", "face": "(10-10)", "contact": "Pt3Si"}, "name": "Pt₃Si on GaN(10-10)", "semiconductor": "GaN", "semiconductor_face": "(10-10)", "contact": "Pt3Si", "contact_structure": "cementite type", "contact_space_group": "Pnma", "spin": "none, so any magnetic order is left out", "terminating_element": null, "segregated_element": null, "method": "Periodic cells of alternating semiconductor and contact, each with two interfaces and its own orientation of the contact, which takes the strain. The learned potential PET-MAD chose each cell's endings and arrangement. Our DFT code then relaxed all but the semiconductor's middle in r²SCAN (PAW, 480 eV). A barrier joins r²SCAN's Fermi level to the bulk's HSE06 band edges through the electrostatic potential in that middle, with spin–orbit coupling in the valence edge. It and the interface energy are means of the cell's two interfaces. The interface energy is against the bulk semiconductor and the strained contact, whose strain energy is the learned potential's, at the chemical potentials given, which are in the middle of any range that is left free, and against the pure element for any added atoms. That with no reservoir has each cell at the potentials that favour it least, of those that the two crystals allow. A relaxation has settled once its forces are under 0.12 eV/Å and the next step promises under 0.03 eV, or once they are under 0.35 eV/Å and two steps have gained under 0.03 eV.", "check_against_measurements": {"summary": "This method failed its comparison with measurements on such contacts. Against published electron barriers of 13 contacts on GaN and AlN, it was 1.16 eV off (root mean square), though studies of n-type and p-type layers differ by more than that among themselves. Within one study, the difference between two contacts was 1.00 eV off, which is worse than the 0.42 eV of predicting none. AlGaN₂, BN, most compounds and interface energies are unchecked. That comparison came before the search was made to favour stoichiometric faces, and a rerun of most of its cases was still worse than predicting none. The calculated gaps of GaN and AlN are 3.15 and 5.61 eV, against a measured 3.43 (Liu et al., MRS Proceedings) and 6.02 (Physical Review B 82, 075208, 2010). So these values are this method's, and aren't known to be a real contact's.", "properties": {}}, "notes": ["with one cell, the barrier is that of the arrangement found, and another search could give a different one", "every interface is clean and at 0 K; the search lets the outer 3 to 4 Å of each crystal mix, which for a reactive metal can take up most or all of the contact, as that may be only 11 Å thick", "the search is short and can miss the lowest arrangement, and the barriers have no image lowering or band bending", "the k-mesh is shifted to leave out the zone's centre, so states at a band's very edge aren't sampled; a negative barrier means that the Fermi level lies in the band, and its size is rough", "VASP supplied the band edges' small steps from the k-mesh to the true extrema, and the spin–orbit shift", "in choosing the cells, any more or less N than a stoichiometric face has was priced at whichever end of the semiconductor's range of chemical potentials favours it least"], "electron_barrier_eV": 0.93, "hole_barrier_eV": 2.22, "hse06_band_gap_eV": 3.15, "interface_energy_J_per_m2": 0.84, "interface_energy_with_no_reservoir_J_per_m2": 1.29, "values_are": "means over the cells", "cells_without_a_result": 0, "barrier_standard_error_eV": 0.27, "barrier_standard_error_is": "from the 0.27 eV by which such a contact's cells usually scatter", "chemical_potentials_against_the_elements_eV": {"Ga": -0.65, "N": -0.65, "Pt": -0.36, "Si": -1.07}, "cells": [{"contact_face": "(110)", "contact_strains_percent": [1.2, -6.3], "area_angstrom2": 49.7, "formula": "Ga49N48Pt42Si16", "electron_barrier_eV": 0.93, "hole_barrier_eV": 2.22, "interface_energy_J_per_m2": 0.84, "k_mesh": [6, 4, 1], "largest_force_eV_per_angstrom": 0.083, "relaxation_settled": true, "thickest_mixed_layer_angstrom": 0.1, "contact_atoms": 58, "contact_atoms_over_3.6_angstrom_from_the_semiconductors": 41, "structure_from_the_learned_potential": {"lattice_angstrom": [[0.0, 5.194, 0.0], [-9.565, 0.0, 0.0], [2.293, 0.943, 40.393]], "species": ["Pt", "Pt", "Pt", "Pt", "Pt", "Si", "Pt", "Si", "Pt", "Pt", "Pt", "Pt", "Pt", "Si", "Si", "Ga", "Ga", "N", "Ga", "N", "N", "Ga", "N", "N", "N", "Ga", "Ga", "Ga", "N", "Ga", "Ga", "N", "N", "N", "N", "N", "Ga", "Ga", "Ga", "Ga", "N", "Ga", "N", "Ga", "N", "Ga", "N", "Ga", "N", "Ga", "N", "Ga", "N", "Ga", "N", "Ga", "N", "Ga", "N", "Ga", "N", "Ga", "N", "Ga", "N", "Ga", "N", "Ga", "N", "Ga", "N", "Ga", "N", "Ga", "N", "Ga", "N", "Ga", "N", "Ga", "N", "Ga", "N", "Ga", "N", "Ga", "N", "Ga", "Ga", "Ga", "N", "N", "N", "N", "N", "N", "Ga", "Ga", "Ga", "Ga", "Ga", "Ga", "N", "N", "N", "N", "N", "N", "Ga", "Ga", "Ga", "Si", "Si", "Ga", "Pt", "Pt", "Pt", "Pt", "Pt", "Pt", "Si", "Si", "Pt", "Pt", "Pt", "Pt", "Pt", "Si", "Pt", "Pt", "Si", "Pt", "Pt", "Pt", "Pt", "Si", "Pt", "Pt", "Si", "Pt", "Pt", "Pt", "Pt", "Si", "Pt", "Pt", "Si", "Pt", "Pt", "Pt", "Pt", "Si", "Pt", "Pt", "Si"], "cartesian_positions_angstrom": [[-5.361, 2.309, -15.346], [-1.012, 0.066, -15.294], [-3.85, 4.843, -15.076], [-2.591, 2.37, -14.864], [-8.148, 4.081, -14.83], [-6.131, 0.206, -14.654], [-0.043, 2.039, -13.552], [-2.37, 0.504, -13.302], [-6.108, 3.504, -13.092], [-7.507, 0.693, -12.562], [-4.632, 0.739, -12.506], [-0.417, 4.679, -12.514], [-2.254, 2.67, -12.102], [-8.045, 2.941, -11.906], [-4.487, 2.914, -11.629], [-7.956, 0.065, -10.192], [-1.527, 5.134, -10.189], [-7.994, 3.241, -10.158], [-4.763, 0.093, -10.12], [-1.664, 3.2, -10.08], [-4.772, 3.277, -9.964], [-0.046, 2.577, -9.236], [-9.542, 0.637, -9.219], [-3.126, 0.618, -9.208], [-6.376, 0.652, -9.183], [-6.41, 2.598, -9.175], [-3.157, 2.562, -9.092], [-9.558, 5.187, -7.367], [-0.005, 3.229, -7.392], [-3.171, 5.177, -7.35], [-6.378, 5.192, -7.342], [-6.394, 3.238, -7.354], [-3.188, 3.229, -7.295], [-4.776, 0.636, -6.449], [-1.58, 0.635, -6.443], [-7.974, 0.637, -6.442], [-7.986, 2.593, -6.437], [-1.579, 2.59, -6.419], [-4.796, 2.592, -6.419], [-4.781, 0.0, -4.594], [-4.788, 3.24, -4.595], [-1.591, -0.0, -4.593], [-1.59, 3.239, -4.595], [-7.972, -0.0, -4.593], [-7.974, 3.238, -4.607], [-6.377, 2.599, -3.682], [-6.377, 0.642, -3.682], [-3.188, 2.599, -3.682], [-3.188, 0.642, -3.682], [0.0, 2.599, -3.682], [0.0, 0.642, -3.682], [-3.188, 0.002, -1.841], [-3.188, 3.239, -1.841], [0.0, 0.002, -1.841], [0.0, 3.239, -1.841], [-6.377, 0.002, -1.841], [-6.377, 3.239, -1.841], [-4.783, 2.599, -0.92], [-4.783, 0.642, -0.92], [-1.594, 2.599, -0.92], [-1.594, 0.642, -0.92], [-7.971, 2.599, -0.92], [-7.971, 0.642, -0.92], [-1.594, 0.002, 0.92], [-1.594, 3.239, 0.92], [-7.971, 0.002, 0.92], [-7.971, 3.239, 0.92], [-4.783, 0.002, 0.92], [-4.783, 3.239, 0.92], [-3.188, 2.599, 1.841], [-3.188, 0.642, 1.841], [0.0, 2.599, 1.841], [0.0, 0.642, 1.841], [-6.377, 2.599, 1.841], [-6.377, 0.642, 1.841], [0.0, 0.002, 3.682], [0.0, 3.239, 3.682], [-6.377, 0.002, 3.682], [-6.377, 3.239, 3.682], [-3.188, 0.002, 3.682], [-3.188, 3.239, 3.682], [-1.595, 2.6, 4.598], [-1.593, 0.644, 4.605], [-7.972, 2.598, 4.589], [-7.974, 0.644, 4.596], [-4.779, 2.601, 4.596], [-4.782, 0.645, 4.599], [-7.976, 5.19, 6.417], [-4.777, 5.199, 6.424], [-1.591, 5.195, 6.43], [-7.979, 3.237, 6.434], [-4.773, 3.243, 6.448], [-1.598, 3.24, 6.452], [-6.387, 0.645, 7.326], [-3.178, 0.648, 7.353], [-9.562, 0.644, 7.367], [-6.379, 2.599, 7.337], [-0.001, 2.601, 7.358], [-3.186, 2.606, 7.383], [-6.362, 5.178, 9.13], [-3.199, 5.196, 9.167], [-9.558, 5.178, 9.174], [-6.39, 3.24, 9.164], [-9.563, 3.233, 9.198], [-3.186, 3.251, 9.246], [-4.791, 0.68, 9.998], [-1.592, 0.657, 10.12], [-7.944, 0.62, 10.126], [-7.955, 2.657, 10.183], [-4.815, 2.657, 10.19], [-1.577, 2.701, 10.235], [-1.614, 0.249, 11.812], [-7.954, 0.095, 11.792], [-4.874, 0.267, 11.851], [-8.0, 3.12, 12.564], [-1.328, 3.289, 12.662], [-5.268, 3.069, 12.612], [-9.531, 0.83, 13.289], [-3.1, 1.276, 13.244], [-6.54, 0.569, 13.593], [-3.454, 4.102, 13.716], [-9.628, 3.946, 14.839], [-7.922, 2.362, 15.23], [-5.325, 3.599, 15.365], [-2.208, 3.075, 15.456], [-3.521, 0.407, 15.834], [-0.612, 0.812, 15.918], [-5.714, 1.322, 15.983], [-7.624, 4.937, 16.152], [-9.619, 3.186, 17.404], [-2.076, 1.627, 17.619], [-4.304, 2.394, 17.776], [-7.152, 1.87, 17.926], [-2.428, 4.459, 18.103], [-5.357, 4.938, 18.048], [-7.608, 4.182, 18.46], [-9.558, 0.588, 18.683], [-1.948, 2.359, 19.89], [-3.929, 3.882, 19.885], [-6.157, 3.117, 20.246], [-9.052, 3.589, 20.328], [-4.335, 1.0, 20.329], [-7.223, 0.523, 20.435], [-9.475, 1.316, 20.944], [-1.91, 4.975, 21.036], [-3.794, 3.06, 22.15], [-5.722, 1.531, 22.228], [-7.97, 2.318, 22.64], [-1.319, 1.929, 22.842], [-6.198, 4.452, 22.734], [-9.113, 4.886, 22.799], [-1.727, 4.222, 23.321], [-3.758, 0.404, 23.42], [-5.66, 2.363, 24.498], [-7.736, 3.84, 24.582]]}, "structure_relaxed_in_r2scan": {"lattice_angstrom": [[0.0, 5.194, 0.0], [-9.565, 0.0, 0.0], [2.667, 0.876, 40.297]], "species": ["Pt", "Pt", "Pt", "Pt", "Pt", "Si", "Pt", "Si", "Pt", "Pt", "Pt", "Pt", "Pt", "Si", "Si", "Ga", "Ga", "N", "Ga", "N", "N", "Ga", "N", "N", "N", "Ga", "Ga", "Ga", "N", "Ga", "Ga", "N", "N", "N", "N", "N", "Ga", "Ga", "Ga", "Ga", "N", "Ga", "N", "Ga", "N", "Ga", "N", "Ga", "N", "Ga", "N", "Ga", "N", "Ga", "N", "Ga", "N", "Ga", "N", "Ga", "N", "Ga", "N", "Ga", "N", "Ga", "N", "Ga", "N", "Ga", "N", "Ga", "N", "Ga", "N", "Ga", "N", "Ga", "N", "Ga", "N", "Ga", "N", "Ga", "N", "Ga", "N", "Ga", "Ga", "Ga", "N", "N", "N", "N", "N", "N", "Ga", "Ga", "Ga", "Ga", "Ga", "Ga", "N", "N", "N", "N", "N", "N", "Ga", "Ga", "Ga", "Si", "Si", "Ga", "Pt", "Pt", "Pt", "Pt", "Pt", "Pt", "Si", "Si", "Pt", "Pt", "Pt", "Pt", "Pt", "Si", "Pt", "Pt", "Si", "Pt", "Pt", "Pt", "Pt", "Si", "Pt", "Pt", "Si", "Pt", "Pt", "Pt", "Pt", "Si", "Pt", "Pt", "Si", "Pt", "Pt", "Pt", "Pt", "Si", "Pt", "Pt", "Si"], "cartesian_positions_angstrom": [[-5.517, 2.497, -15.334], [-0.948, 0.171, -15.266], [-3.811, 4.855, -15.043], [-2.663, 2.352, -14.842], [-8.081, 4.149, -14.865], [-6.073, 0.324, -14.648], [-0.048, 2.122, -13.555], [-2.311, 0.524, -13.263], [-6.119, 3.618, -13.017], [-7.47, 0.844, -12.582], [-4.547, 0.712, -12.485], [-0.327, 4.74, -12.493], [-2.249, 2.748, -12.113], [-8.078, 3.051, -11.884], [-4.498, 2.873, -11.628], [-7.963, 0.1, -10.221], [-1.51, 5.142, -10.196], [-7.994, 3.277, -10.125], [-4.75, 0.086, -10.11], [-1.674, 3.22, -10.065], [-4.764, 3.275, -9.961], [-0.05, 2.597, -9.234], [-9.536, 0.662, -9.208], [-3.114, 0.622, -9.2], [-6.374, 0.661, -9.192], [-6.412, 2.603, -9.18], [-3.157, 2.563, -9.086], [-9.556, 5.195, -7.372], [-0.008, 3.237, -7.381], [-3.165, 5.179, -7.353], [-6.38, 5.194, -7.358], [-6.392, 3.239, -7.35], [-3.189, 3.231, -7.285], [-4.776, 0.637, -6.45], [-1.577, 0.639, -6.434], [-7.97, 0.643, -6.439], [-7.986, 2.598, -6.441], [-1.579, 2.592, -6.417], [-4.798, 2.592, -6.42], [-4.782, 0.001, -4.602], [-4.788, 3.24, -4.589], [-1.591, -0.001, -4.596], [-1.59, 3.238, -4.588], [-7.972, 0.0, -4.599], [-7.974, 3.238, -4.602], [-6.377, 2.599, -3.682], [-6.377, 0.642, -3.682], [-3.188, 2.599, -3.682], [-3.188, 0.642, -3.682], [0.0, 2.599, -3.682], [0.0, 0.642, -3.682], [-3.188, 0.002, -1.841], [-3.188, 3.239, -1.841], [0.0, 0.002, -1.841], [0.0, 3.239, -1.841], [-6.377, 0.002, -1.841], [-6.377, 3.239, -1.841], [-4.783, 2.599, -0.92], [-4.783, 0.642, -0.92], [-1.594, 2.599, -0.92], [-1.594, 0.642, -0.92], [-7.971, 2.599, -0.92], [-7.971, 0.642, -0.92], [-1.594, 0.002, 0.92], [-1.594, 3.239, 0.92], [-7.971, 0.002, 0.92], [-7.971, 3.239, 0.92], [-4.783, 0.002, 0.92], [-4.783, 3.239, 0.92], [-3.188, 2.599, 1.841], [-3.188, 0.642, 1.841], [0.0, 2.599, 1.841], [0.0, 0.642, 1.841], [-6.377, 2.599, 1.841], [-6.377, 0.642, 1.841], [0.0, 0.002, 3.682], [0.0, 3.239, 3.682], [-6.377, 0.002, 3.682], [-6.377, 3.239, 3.682], [-3.188, 0.002, 3.682], [-3.188, 3.239, 3.682], [-1.598, 2.597, 4.604], [-1.594, 0.639, 4.607], [-7.976, 2.595, 4.59], [-7.978, 0.641, 4.592], [-4.78, 2.598, 4.6], [-4.782, 0.642, 4.598], [-7.997, 5.183, 6.418], [-4.786, 5.19, 6.429], [-1.608, 5.187, 6.44], [-7.999, 3.231, 6.426], [-4.786, 3.234, 6.444], [-1.615, 3.232, 6.45], [-6.403, 0.639, 7.305], [-3.194, 0.636, 7.366], [-9.58, 0.634, 7.371], [-6.398, 2.59, 7.333], [-0.02, 2.592, 7.364], [-3.202, 2.594, 7.393], [-6.392, 5.171, 9.109], [-3.224, 5.187, 9.196], [-9.594, 5.172, 9.188], [-6.414, 3.236, 9.148], [-9.594, 3.228, 9.197], [-3.207, 3.239, 9.246], [-4.837, 0.666, 9.996], [-1.617, 0.646, 10.15], [-7.968, 0.633, 10.099], [-7.982, 2.66, 10.174], [-4.839, 2.644, 10.184], [-1.604, 2.682, 10.243], [-1.618, 0.231, 11.863], [-7.949, 0.125, 11.775], [-4.993, 0.216, 11.844], [-8.001, 3.164, 12.546], [-1.394, 3.248, 12.667], [-5.313, 3.038, 12.585], [-9.497, 0.888, 13.248], [-3.224, 1.232, 13.182], [-6.592, 0.63, 13.656], [-3.486, 4.067, 13.643], [-9.743, 4.021, 14.873], [-7.982, 2.496, 15.208], [-5.382, 3.68, 15.322], [-2.29, 3.065, 15.426], [-3.478, 0.397, 15.777], [-0.586, 0.932, 15.87], [-5.675, 1.38, 15.919], [-7.679, 5.03, 16.158], [-9.561, 3.195, 17.442], [-2.02, 1.652, 17.618], [-4.23, 2.455, 17.641], [-7.089, 1.92, 17.886], [-2.35, 4.525, 18.023], [-5.329, 4.99, 17.985], [-7.539, 4.212, 18.454], [-9.46, 0.61, 18.67], [-1.772, 2.487, 19.822], [-3.819, 3.972, 19.805], [-6.023, 3.169, 20.166], [-8.925, 3.686, 20.372], [-4.165, 1.092, 20.184], [-7.068, 0.572, 20.43], [-9.304, 1.387, 20.915], [-1.769, 5.103, 20.967], [-3.565, 3.102, 22.04], [-5.513, 1.558, 22.134], [-7.745, 2.404, 22.571], [-1.096, 1.965, 22.861], [-5.925, 4.477, 22.665], [-8.915, 4.958, 22.849], [-1.534, 4.24, 23.186], [-3.49, 0.5, 23.324], [-5.374, 2.377, 24.412], [-7.439, 3.894, 24.537]]}}], "notes_on_the_results": {"notes": ["the search could add or remove atoms at the chemical potentials given, as if from a reservoir, and the interface energy includes what that gained; had the two crystals been their only source, with pure elements left over, the same cells would give 1.29 J/m², or less if those elements reacted in turn"]}, "run_times": ["structure search with the learned potential PET-MAD (155 atoms): 890 s on 16 vCPUs (AMD EPYC).", "r²SCAN relaxation in our DFT code (155 atoms): 419 s on 16 vCPUs (AMD EPYC).", "r²SCAN single point in our DFT code (155 atoms): 1,327 s on 16 vCPUs (AMD EPYC)."]}